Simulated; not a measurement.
{"formula": "C9H14CdKN3O10", "space_group": "P-1", "property": "spin–orbit splittings at the band edges", "method": {"name": "r²SCAN with spin–orbit coupling", "program": "dft", "known_error": "In our tests on 11 semiconductors with no atom heavier than tellurium, r²SCAN's split-off energies were typically 5% under the measured ones (in Carrier and Wei, arXiv:cond-mat/0403409), while its gaps are usually too narrow, and its spin splittings have had only one test against measurement (Sakano et al., arXiv:1205.3005)."}, "notes": ["The bands, and so the gap, were made self-consistent with spin–orbit coupling, with no atom moved.", "The crystal has an inversion, which with time reversal keeps every level twofold, so no band's spins are split.", "Coordinates of k are in the reciprocal axes of the conventional cell.", "The remaining notes are on the crystal's structure and ground state.", "The gap in r²SCAN+rVV10 is typically 20 to 30% too narrow, by our tests."], "caution": "The crystal's structure or ground state is in some doubt; see the notes after the results.", "values": {"r²SCAN_gap_without_the_coupling_eV": 5.05, "r²SCAN_gap_with_the_coupling_eV": 5.05, "valence_top_at": "near k = (0.5, −0.04, 0.29)", "conduction_bottom_at": "near k = (−0.25, 0.25, 0.17)", "valence_spin_splitting_meV": 0, "valence_spin_splitting_coefficient_α_eV_Å": 0, "conduction_spin_splitting_meV": 0, "conduction_spin_splitting_coefficient_α_eV_Å": 0}, "structure": {"cell": {"a": 8.34, "b": 9.386, "c": 9.819, "alpha": 95.63, "beta": 91, "gamma": 110.44}, "sites": [["K", "2i", 0.0447, 0.2932, 0.1628], ["Cd", "2i", 0.493, 0.6716, 0.7404], ["C", "2i", -0.0097, 0.8135, 0.4094], ["C", "2i", 0.0006, 0.6626, 0.3458], ["C", "2i", 0.176, 0.455, 0.6913], ["C", "2i", 0.2265, 0.942, 0.5779], ["C", "2i", 0.2328, 0.0394, 0.3566], ["C", "2i", 0.344, 0.1792, 0.8431], ["C", "2i", 0.4072, 0.2271, 0.9911], ["C", "2i", 0.4394, 0.0922, 0.7592], ["C", "2i", 0.4609, 0.1653, 0.5229], ["O", "2i", 0.1567, 0.8504, 0.6574], ["O", "2i", 0.1582, 0.0343, 0.2451], ["O", "2i", 0.1954, 0.5665, 0.7799], ["O", "2i", 0.2004, 0.8436, 0.0298], ["O", "2i", 0.2534, 0.5764, 0.1094], ["O", "2i", 0.3037, 0.4389, 0.6308], ["O", "2i", 0.3032, 0.429, 0.3549], ["O", "2i", 0.3689, 0.3346, 0.0544], ["O", "2i", 0.4001, 0.7335, 0.4428], ["O", "2i", 0.5093, 0.8396, 0.9491], ["N", "2i", 0.1577, 0.9323, 0.4467], ["N", "2i", 0.3756, 0.064, 0.6149], ["N", "2i", 0.387, 0.147, 0.3954], ["H", "2i", 0.0741, 0.1409, 0.6627], ["H", "2i", 0.0798, 0.2042, 0.4977], ["H", "2i", 0.0754, 0.6768, 0.2549], ["H", "2i", 0.0658, 0.6168, 0.4186], ["H", "2i", 0.229, 0.6545, 0.0637], ["H", "2i", 0.1932, 0.9171, 0.1046], ["H", "2i", 0.3049, 0.524, 1.0438], ["H", "2i", 0.2081, 0.1076, 0.8436], ["H", "2i", 0.3205, 0.8774, 0.0073], ["H", "2i", 0.3063, 0.4261, 0.4548], ["H", "2i", 0.3348, 0.5377, 0.3457], ["H", "2i", 0.3508, 0.2818, 0.7963], ["H", "2i", 0.4228, -0.0172, 0.7961], ["H", "2i", 0.425, 0.8392, 0.2387]], "relaxed_in": "r²SCAN+rVV10", "starting_structure": "a measured one from the Crystallography Open Database"}, "ground_state": {"method": "r²SCAN+rVV10", "program": "dft", "energy_above_hull_meV_per_atom": 97, "magnetic_order": "none"}, "notes_on_the_results": {"notes": ["Without the coupling, neither edge is a threefold level that lies clear of the other bands, so no split-off energy is given.", "The remaining notes are on the crystal's structure and ground state.", "The crystal's relaxation moved far from the starting structure.", "Its volume ends 6% smaller than in the measured structure from which it began."]}, "run_times": {"this_property": ["r²SCAN single point, 2 runs (76 atoms): 10 s (18 k-points) and 29 s (60 k-points) on 16 vCPUs (AMD EPYC).", "r²SCAN single point with band energies, 3 runs (76 atoms, 18 k-points): from 16 s (bands at 15 k-points) to 44 s (bands at 70 k-points) on 16 vCPUs (AMD EPYC), summing to 90 s.", "r²SCAN+SOC single point with band energies (76 atoms, 18 k-points, with a search for the band edges over many further k-points): 46 s on 16 vCPUs (AMD EPYC).", "Together these used 47 vCPU-minutes."]}}